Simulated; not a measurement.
{"formula": "Li5Cr2V3O10", "space_group": "P-1", "property": "relaxed structure and formation energy", "method": {"name": "r²SCAN+U (U = 1 eV on Cr and 1 eV on V)", "program": "dft", "known_error": "On oxides and halides with a U in our tests, it missed measured formation enthalpies by 0.03 eV per atom and volumes by 1% on average. Its competing phases and elements may have used any of our builds. Put on one zero, their energies agreed within 0.13 meV per atom in nine of ten, but about one magnetic run in fifty ended in another state."}, "notes": ["A learned potential took the relaxation's first steps, and DFT finished it. No distortion of lower symmetry was looked for, except any that an order of spins or orbitals brings, so the crystal may be unstable against one.", "The hull is built from a list of measured and predicted phases of these elements, in the same method. Most of those were relaxed by a learned potential and then loosely by DFT, which in a few left the potential's cell as it was.", "The energies of the metals with a U, and of O₂, F₂ and Cl₂, each have a shift that is fitted to measured formation enthalpies.", "A label such as Li1 counts that element's sites, in the structure's order.", "The formation energy is relative to bcc Li, Cr's fitted energy, V's fitted energy and O₂'s fitted energy.", "Our list of phases has no other structure of this formula, so none was compared.", "The relaxed crystal is itself among the listed phases, one from the Materials Project.", "Its gap is called direct or indirect in the zone of the magnetic cell, which is twice as large as the crystal's primitive cell and folds its bands.", "In our tests on oxides, the gap in r²SCAN with a U missed measured ones by 0.5 eV on average, and was about as often too wide as too narrow.", "r²SCAN+U can choose the wrong magnetic order, or give one to a crystal that really has none."], "caution": "Some of these results are doubtful; see the notes after them.", "values": {"formation_energy_eV_per_atom": -2.42, "energy_above_hull_meV_per_atom": 33, "band_gap_eV": 1.27, "gap_is_direct": false, "least_direct_gap_eV": 1.29, "density_g_per_cm3": 4.24, "volume_Å3_per_atom": 8.84, "magnetic_order": "antiferromagnetic", "kind_of_order_is_decided_in_this_method": true, "net_moment_μB_per_formula_unit": 0.0, "dimensions_of_bonding": 3, "is_polar": false, "nearest_neighbours_Å": {"V–O": 1.92, "Cr–O": 1.94, "Li–O": 1.98}, "neighbours": {"Li1 and Li2": "6 O at 1.98 to 2.37 Å [LiO₆ octahedron, uneven bonds, angles 81 to 103°]", "Li3": "6 O at 2.07 to 2.26 Å [LiO₆ octahedron, angles 84 to 98°]", "Cr": "6 O at 1.94 to 2.07 Å [CrO₆ octahedron, angles 84 to 95°]", "V1 and V2": "6 O at 1.92 to 2.10 Å [VO₆ octahedron, angles 84 to 96°]", "O1": "1 V at 1.92 Å, 1 Cr at 1.98 Å and 4 Li (1 at 2.00, 2 at 2.07 and 1 at 2.11 Å)", "O2": "2 Cr at 1.94 and 1.95 Å and 4 Li (1 at 1.98, 1 at 2.07 and 2 at 2.08 Å)", "O3": "3 V (1 at 2.01, 1 at 2.04 and 1 at 2.10 Å), 1 Cr at 2.05 Å and 2 Li at 2.20 and 2.37 Å", "O4": "3 V (1 at 2.06, 1 at 2.08 and 1 at 2.09 Å), 1 Cr at 2.07 Å and 2 Li at 2.11 and 2.26 Å", "O5": "2 V at 1.96 and 1.99 Å, 1 Cr at 2.06 Å and 3 Li (1 at 2.10, 1 at 2.17 and 1 at 2.23 Å)"}, "shortest_distances_of_other_pairs_Å": {"Li–Li": 2.61, "Cr–Cr": 2.8, "Li–Cr": 2.82, "Li–V": 2.86, "Cr–V": 2.89, "V–V": 2.93}, "lowest_mixture_of_other_formulas": [{"formula": "LiVO2", "space_group": "R-3m", "share_of_atoms": 0.6, "formation_energy_eV_per_atom": -2.481, "structure_is_from": "the Materials Project"}, {"formula": "LiCrO2", "space_group": "R-3m", "share_of_atoms": 0.4, "formation_energy_eV_per_atom": -2.41, "structure_is_from": "the Materials Project"}], "energy_above_that_mixture_meV_per_atom": 33}, "structure": {"cell": {"a": 5.064, "b": 5.053, "c": 7.731, "alpha": 71.2, "beta": 71.16, "gamma": 80.18}, "sites": [["Li", "1a", 0, 0, 0], ["Li", "2i", 0.4847, 0.8804, 0.7293], ["Li", "2i", 0.4997, 0.2848, 0.9178], ["Cr", "2i", 0.0059, 0.4029, 0.19], ["V", "1h", 0.5, 0.5, 0.5], ["V", "2i", 0.0038, 0.8107, 0.39], ["O", "2i", 0.2314, 0.0507, 0.1635], ["O", "2i", 0.2307, 0.636, 0.9537], ["O", "2i", 0.2383, 0.8287, 0.556], ["O", "2i", 0.2359, 0.4442, 0.357], ["O", "2i", 0.2477, 0.2639, 0.7337]], "relaxed_in": "r²SCAN+U (U = 1 eV on Cr and 1 eV on V)", "before_relaxation": {"source": "a calculated one from the Materials Project", "space_group": "P-1", "cell": {"a": 5.143, "b": 5.172, "c": 7.866, "alpha": 71.9, "beta": 71.52, "gamma": 80.43}, "sites": [["Li", "1a", 0, 0, 0], ["Li", "2i", 0.481, 0.8815, 0.7306], ["Li", "2i", 0.4955, 0.285, 0.9173], ["Cr", "2i", 0.0073, 0.4061, 0.1915], ["V", "1h", 0.5, 0.5, 0.5], ["V", "2i", 0.0022, 0.8134, 0.3901], ["O", "2i", 0.2281, 0.052, 0.1671], ["O", "2i", 0.2291, 0.6338, 0.9544], ["O", "2i", 0.2357, 0.8263, 0.5581], ["O", "2i", 0.2368, 0.4459, 0.361], ["O", "2i", 0.2477, 0.2651, 0.7347]]}}, "notes_on_the_results": {"notes": ["Through its 6 O, Li1 shares edges with 6 Li, 4 Cr and 2 V, and corners with 4 Li (Li–O–Li 168 to 173°) and 2 V. Through its 6 O, Li2 shares edges with 5 Li, 2 Cr and 5 V, and corners with 1 Li (Li–O–Li 168°), 3 Cr and 2 V. Through its 6 O, Li3 shares edges with 7 Li, 3 Cr and 2 V, and corners with 1 Li (Li–O–Li 173°), 2 Cr and 3 V. Through its 6 O, Cr shares edges with 7 Li, 1 Cr and 4 V, and corners with 5 Li and 1 V. Through its 6 O, V1 shares edges with 6 Li, 2 Cr and 4 V, and corners with 2 Li, 2 Cr and 2 V (V–O–V 175°). Through its 6 O, V2 shares edges with 5 Li, 3 Cr and 4 V, and corners with 5 Li and 1 V (V–O–V 175°).", "Occupations of the d shells' natural orbitals, out of 1 for each spin, with U = 1 eV on Cr and 1 eV on V: Cr, majority 0.99, 0.98 × 2, 0.31, 0.30 and minority 0.25, 0.24, 0.11 × 2, 0.10; V1, majority 0.99, 0.97, 0.27, 0.21, 0.18 and minority 0.23, 0.19, 0.11, 0.09, 0.08; V2, majority 0.98, 0.96, 0.29, 0.22, 0.16 and minority 0.24, 0.20, 0.13, 0.09 × 2.", "The electrons with a U may settle in several states, and this is the lowest that a search found in this cell."]}, "run_times": {"relaxation_and_ground_state": ["The learned potential PET-OMat, first guess at the structure, which DFT may not use (20 atoms): 11 s on 4 vCPUs (AMD EPYC).", "r²SCAN+U single point, 47 runs (spin-polarised): from 6 s to 59 s (both of those: 20 atoms, 72 k-points, light settings) on 16 vCPUs, summing to 18 min.", "r²SCAN+U single point, 4 runs: from 25 s (20 atoms, 72 k-points, spin-polarised) to 50 s (40 atoms, 24 k-points, spin-polarised, light settings) on 4 vCPUs, summing to 2.5 min.", "r²SCAN+U search for the lowest filling of the orbitals, 2 runs (spin-polarised, light settings): 87 s (40 atoms, 8 k-points) and 9.0 min (20 atoms, 18 k-points) on 4 vCPUs (Intel Xeon).", "r²SCAN+U relaxation, 7 runs (spin-polarised): from 24 s (20 atoms, 72 k-points, 10 steps) to 2.3 min (40 atoms, 36 k-points, 7 steps) on 16 vCPUs, summing to 9.1 min.", "r²SCAN+U relaxation (40 atoms, 30 k-points, spin-polarised, 9 steps): 7 s on one H100 GPU.", "r²SCAN+U single point with band energies (40 atoms, 120 k-points, bands at 112 k-points, spin-polarised): 1.8 min on 16 vCPUs (AMD EPYC).", "r²SCAN+U single point with band energies (40 atoms, 120 k-points, bands at 51 k-points, spin-polarised): 5 s on one H100 GPU.", "Together these used 8.5 vCPU-hours and 12 s of an H100."]}}